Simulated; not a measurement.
{"material": "amorphous Si₀.₆Hf₀.₄O₁.₇₁N₀.₁₉ on 4H-SiC", "family": "amorphous insulators on GaN and silicon carbide", "design": {"channel": "4H-SiC", "host": "Si", "guest": "Hf", "share": 0.4, "nitrogen": 0.1}, "what": "one cell of amorphous Si₀.₆Hf₀.₄O₁.₇₁N₀.₁₉", "formula": "Hf15N8O64Si23", "method": "Quenched from the melt with the learned potential PET-MAD, which also gave the vibrations, and relaxed with its cell in r²SCAN (our DFT code). The gap with vibrations is from one snapshot, so its difference from the gap at rest is noisy. A gap is at Γ. It passes over one filled level for every 20 anions, and up to as many empty ones that are spread over fewer than ten atoms. The optical permittivity is from r²SCAN in VASP.", "check_against_measurements": {"summary": "Barriers for holes were compared with 18 photoemission values from three groups, mostly of simple oxides on GaN. A change of insulator within one group's values was 0.63 eV off, against 1.03 eV for predicting no change, but among the metal oxides alone it was hardly better than predicting no change. Barriers for electrons failed the same check (1.6 eV off, no better than no change), and oxynitrides, the interface's own dipole and the other properties are unchecked.", "properties": {"barrier for holes": {"bar": "missed, with an error in a change of 0.63 eV, where 0.5 was allowed and predicting no change gives 1.03", "least_change_taken_as_resolved": "0.65 eV"}}, "failed": {"barrier for electrons": "an error in a change of 1.63 eV, against a bar of 0.50 and 1.60 for predicting no change"}}, "known_limit": "Against 12 measured cases on GaN and SiC, ten of this method's conduction edges were within about 0.8 eV, as often high as low. MgO's was about 3 eV too low, and that of an oxide of Al and Ti 1.5 eV too high. So a change in the barrier for electrons between insulators was no better than predicting none.", "caveats": ["By our own rule, a cell is partly crystallised if its cations' strongest Bragg peak is over half a perfect crystal's. Glassy ones have 0.15 to 0.4 of it, and some lie between.", "The hybrid's gaps of these glasses can miss those of real films by about 2 eV either way. Silica's is 9.9 eV against a measured 8.9 (Afanas'ev and Stesmans, 2000), and MgO's barriers on GaN are 2.3 eV for holes and 0.1 for electrons, against a measured 1.2 and 2.8 (Supardan and colleagues, 2019)."], "quench_ps": 13.8, "partly_crystallised": false, "density_g_cm3": 4.834, "optical_permittivity_zz": 2.987, "gap_ev": {"r2scan": 4.511, "hse06": 5.533, "dielectric_dependent_pbe0": 7.058, "dielectric_dependent_pbe0_with_vibrations": 6.872}, "cations": {"Hf": {"anions_around": 5.667, "median_bond_angstrom": 2.09}, "Si": {"anions_around": 4.0, "median_bond_angstrom": 1.632}}, "largest_force_left_ev_angstrom": 0.042, "structure_from_learned_potential": {"lattice_angstrom": [[11.576, 0.0, 0.0], [0.0, 11.576, 0.0], [0.0, 0.0, 11.576]], "sites_fractional": [["O", 0.5206, 0.7914, 0.0216], ["O", 0.6434, 0.2924, 0.4163], ["O", 0.6319, 0.6164, 0.9203], ["O", 0.5583, 0.7796, 0.7894], ["O", 0.292, 0.8054, 0.5325], ["Hf", 0.955, 0.9774, 0.1428], ["O", 0.9426, 0.0417, 0.9868], ["O", 0.2835, 0.5825, 0.9529], ["O", 0.3359, 0.4784, 0.1647], ["Si", 0.3097, 0.8515, 0.2264], ["N", 0.095, 0.1513, 0.5705], ["Hf", 0.2179, 0.5978, 0.1572], ["O", 0.0758, 0.8327, 0.9364], ["O", 0.4368, 0.8114, 0.2766], ["Si", 0.9624, 0.7215, 0.4708], ["O", 0.478, 0.5746, 0.3317], ["Hf", 0.8008, 0.5485, 0.9871], ["Si", 0.9917, 0.7402, 0.0008], ["Hf", 0.9163, 0.4254, 0.4492], ["Si", 0.7145, 0.3188, 0.5399], ["Si", 0.3863, 0.5111, 0.6624], ["O", 0.4489, 0.4032, 0.6024], ["O", 0.3066, 0.2445, 0.499], ["Si", 0.8091, 0.9069, 0.6128], ["O", 0.6421, 0.0878, 0.3365], ["O", 0.48, 0.5801, 0.7418], ["O", 0.4465, 0.2247, 0.3234], ["O", 0.7556, 0.454, 0.5422], ["O", 0.5089, 0.9002, 0.4527], ["O", 0.9085, 0.0036, 0.6255], ["O", 0.2224, 0.8846, 0.333], ["Hf", 0.2389, 0.1126, 0.1296], ["O", 0.2954, 0.4603, 0.7568], ["O", 0.6479, 0.2775, 0.6507], ["N", 0.3139, 0.5941, 0.5609], ["O", 0.9866, 0.2377, 0.8819], ["Si", 0.0111, 0.3637, 0.9393], ["Si", 0.0454, 0.0322, 0.6305], ["Si", 0.5554, 0.1808, 0.3975], ["O", 0.7443, 0.8981, 0.7394], ["O", 0.092, 0.5064, 0.2483], ["O", 0.5537, 0.4016, 0.2096], ["O", 0.9353, 0.8017, 0.1198], ["O", 0.7051, 0.9631, 0.5322], ["O", 0.3177, 0.903, 0.8991], ["Si", 0.0291, 0.1056, 0.8976], ["O", 0.7079, 0.6162, 0.7137], ["Si", 0.5652, 0.9883, 0.5474], ["O", 0.1106, 0.0197, 0.1733], ["O", 0.5795, 0.9817, 0.1443], ["O", 0.2865, 0.0304, 0.4899], ["N", 0.8545, 0.7763, 0.5618], ["O", 0.4816, 0.2321, 0.819], ["Si", 0.5939, 0.6462, 0.7847], ["Hf", 0.4751, 0.2431, 0.6506], ["N", 0.874, 0.6033, 0.4134], ["Si", 0.4373, 0.2487, 0.9469], ["Si", 0.2671, 0.4549, 0.8929], ["Hf", 0.7361, 0.6365, 0.5462], ["O", 0.3439, 0.3527, 0.9547], ["O", 0.0741, 0.4256, 0.4943], ["O", 0.5364, 0.2557, 0.041], ["Si", 0.2346, 0.1422, 0.5618], ["Si", 0.6106, 0.9081, 0.7781], ["O", 0.1028, 0.9187, 0.5536], ["Si", 0.3201, 0.277, 0.361], ["O", 0.3409, 0.974, 0.1557], ["N", 0.0938, 0.6741, 0.5225], ["O", 0.8754, 0.0673, 0.2573], ["Si", 0.2183, 0.9122, 0.4719], ["Hf", 0.4301, 0.7023, 0.4299], ["O", 0.7156, 0.2474, 0.1753], ["O", 0.5029, 0.5946, 0.1079], ["Hf", 0.4792, 0.9541, 0.0163], ["O", 0.8367, 0.2626, 0.4929], ["O", 0.696, 0.4205, 0.0307], ["O", 0.5867, 0.9855, 0.8903], ["Si", 0.6284, 0.3337, 0.1128], ["Hf", 0.2238, 0.7497, 0.9131], ["Si", 0.592, 0.6767, 0.0466], ["Hf", 0.803, 0.2095, 0.3117], ["Hf", 0.1913, 0.5291, 0.4284], ["Hf", 0.2562, 0.052, 0.8335], ["O", 0.0921, 0.6462, 0.0344], ["O", 0.8938, 0.5444, 0.1463], ["O", 0.9089, 0.448, 0.904], ["O", 0.5796, 0.6826, 0.5082], ["Hf", 0.5979, 0.9169, 0.2978], ["O", 0.3105, 0.1375, 0.6898], ["N", 0.911, 0.3535, 0.2903], ["Si", 0.9788, 0.4358, 0.1918], ["O", 0.1579, 0.1235, 0.9664], ["N", 0.0874, 0.0354, 0.7797], ["O", 0.2112, 0.7239, 0.7429], ["O", 0.7176, 0.673, 0.1088], ["Hf", 0.8473, 0.6995, 0.2533], ["O", 0.2648, 0.7698, 0.1194], ["O", 0.1356, 0.4113, 0.8997], ["O", 0.0193, 0.3574, 0.0815], ["O", 0.9667, 0.79, 0.3445], ["Si", 0.4651, 0.5082, 0.2102], ["O", 0.8871, 0.6894, 0.9295], ["O", 0.3019, 0.4123, 0.371], ["Si", 0.2126, 0.702, 0.6031], ["O", 0.5286, 0.9649, 0.6795], ["O", 0.3713, 0.1227, 0.981], ["O", 0.2402, 0.2184, 0.2605], ["O", 0.2598, 0.6529, 0.3177], ["O", 0.7213, 0.8048, 0.2991], ["N", 0.5202, 0.1245, 0.5247]]}, "structure_after_r2scan": {"lattice_angstrom": [[11.471, 0.116, -0.198], [0.116, 11.728, -0.227], [-0.198, -0.227, 11.395]], "sites_fractional": [["O", 0.5048, 0.7831, 0.0123], ["O", 0.6437, 0.2893, 0.4165], ["O", 0.6262, 0.6133, 0.9194], ["O", 0.5725, 0.7844, 0.7857], ["O", 0.2902, 0.8096, 0.5376], ["Hf", 0.9542, 0.9772, 0.1298], ["O", 0.9388, 0.0466, 0.9768], ["O", 0.2768, 0.5805, 0.9552], ["O", 0.3405, 0.4742, 0.1656], ["Si", 0.3148, 0.8529, 0.2236], ["N", 0.0909, 0.1532, 0.5674], ["Hf", 0.22, 0.5954, 0.1547], ["O", 0.0681, 0.825, 0.9388], ["O", 0.441, 0.8061, 0.2749], ["Si", 0.9628, 0.7198, 0.4746], ["O", 0.4831, 0.5759, 0.3387], ["Hf", 0.7951, 0.5433, 0.9834], ["Si", 0.9848, 0.7353, 0.0018], ["Hf", 0.9199, 0.4266, 0.4521], ["Si", 0.7179, 0.325, 0.5407], ["Si", 0.3862, 0.515, 0.661], ["O", 0.4515, 0.4052, 0.6044], ["O", 0.3051, 0.2434, 0.5026], ["Si", 0.809, 0.9087, 0.6103], ["O", 0.6457, 0.0851, 0.3355], ["O", 0.4777, 0.5889, 0.743], ["O", 0.4446, 0.2212, 0.3238], ["O", 0.7538, 0.4586, 0.5379], ["O", 0.4944, 0.9041, 0.4565], ["O", 0.9027, 0.0096, 0.6122], ["O", 0.2265, 0.883, 0.3301], ["Hf", 0.2385, 0.11, 0.1296], ["O", 0.2928, 0.4667, 0.7509], ["O", 0.6536, 0.287, 0.6523], ["N", 0.3178, 0.5993, 0.559], ["O", 0.9837, 0.237, 0.8707], ["Si", 0.0081, 0.3628, 0.9299], ["Si", 0.0414, 0.036, 0.6212], ["Si", 0.5585, 0.1778, 0.3978], ["O", 0.7515, 0.9112, 0.7408], ["O", 0.0957, 0.5038, 0.2464], ["O", 0.5678, 0.4087, 0.2162], ["O", 0.9287, 0.8042, 0.1196], ["O", 0.6956, 0.9526, 0.5267], ["O", 0.3141, 0.9049, 0.9051], ["Si", 0.0256, 0.1068, 0.8904], ["O", 0.7118, 0.6124, 0.7151], ["Si", 0.5578, 0.9903, 0.5528], ["O", 0.113, 0.0152, 0.1641], ["O", 0.5879, 0.956, 0.1516], ["O", 0.2854, 0.0305, 0.4946], ["N", 0.8564, 0.7764, 0.567], ["O", 0.4935, 0.2296, 0.8229], ["Si", 0.5969, 0.6497, 0.7823], ["Hf", 0.4807, 0.2491, 0.6541], ["N", 0.877, 0.6008, 0.4148], ["Si", 0.4356, 0.2476, 0.9465], ["Si", 0.2621, 0.4552, 0.8866], ["Hf", 0.7372, 0.639, 0.547], ["O", 0.3407, 0.3516, 0.9437], ["O", 0.0809, 0.4293, 0.4959], ["O", 0.529, 0.2591, 0.0511], ["Si", 0.2323, 0.1455, 0.5643], ["Si", 0.619, 0.9126, 0.7828], ["O", 0.0975, 0.9223, 0.5423], ["Si", 0.3187, 0.2764, 0.3646], ["O", 0.3456, 0.9736, 0.1582], ["N", 0.0962, 0.6738, 0.5247], ["O", 0.8813, 0.0678, 0.2512], ["Si", 0.2176, 0.9139, 0.4708], ["Hf", 0.4278, 0.7062, 0.4329], ["O", 0.7207, 0.2448, 0.171], ["O", 0.501, 0.595, 0.1116], ["Hf", 0.482, 0.9484, 0.0194], ["O", 0.8423, 0.2686, 0.4943], ["O", 0.694, 0.416, 0.0265], ["O", 0.5962, 0.9817, 0.9037], ["Si", 0.632, 0.3351, 0.1132], ["Hf", 0.2244, 0.7533, 0.9205], ["Si", 0.5846, 0.6752, 0.0473], ["Hf", 0.8088, 0.2093, 0.3106], ["Hf", 0.1898, 0.5298, 0.4239], ["Hf", 0.2565, 0.0514, 0.8319], ["O", 0.0836, 0.6428, 0.0426], ["O", 0.8901, 0.5391, 0.1459], ["O", 0.9015, 0.4445, 0.8941], ["O", 0.5787, 0.6932, 0.5196], ["Hf", 0.6025, 0.9105, 0.3131], ["O", 0.3092, 0.1423, 0.6959], ["N", 0.9161, 0.3524, 0.2891], ["Si", 0.9797, 0.4328, 0.1901], ["O", 0.1555, 0.1247, 0.965], ["N", 0.086, 0.034, 0.7732], ["O", 0.2173, 0.7292, 0.7464], ["O", 0.7135, 0.6747, 0.1099], ["Hf", 0.8465, 0.6959, 0.2536], ["O", 0.265, 0.7686, 0.1161], ["O", 0.1301, 0.4117, 0.889], ["O", 0.0195, 0.3574, 0.0742], ["O", 0.9666, 0.7847, 0.3486], ["Si", 0.4703, 0.5089, 0.2136], ["O", 0.8784, 0.6821, 0.9287], ["O", 0.3057, 0.4109, 0.3762], ["Si", 0.2166, 0.7057, 0.6049], ["O", 0.5295, 0.972, 0.6878], ["O", 0.3712, 0.1237, 0.9781], ["O", 0.2323, 0.2182, 0.2631], ["O", 0.2617, 0.6522, 0.3176], ["O", 0.7179, 0.7902, 0.3163], ["N", 0.5241, 0.1268, 0.5271]]}, "run_times": ["r²SCAN and HSE06 on the channel's crystal in our DFT code (8 atoms): 8 s on 16 vCPUs (Intel Xeon).", "melt, quench and vibrations of the glass with PET-MAD, 6 runs (110 atoms): 2,284 to 2,902 s each on 4 vCPUs (AMD EPYC).", "r²SCAN relaxation of the glass in our DFT code, 6 runs (110 atoms): 137 to 365 s each on 16 vCPUs (AMD EPYC, Intel Xeon).", "levels of the glass in our DFT code, once with HSE06 and twice with dielectric-dependent PBE0, 6 runs (110 atoms): 372 to 637 s each on 16 vCPUs (AMD EPYC, Intel Xeon).", "melt and quench of the insulator on the channel with PET-MAD, 10 runs (281 atoms): 1,074 to 1,912 s each on 16 vCPUs (AMD EPYC, Intel Xeon).", "r²SCAN relaxation of the stack in our DFT code, 10 runs (377 atoms): 269 to 599 s each on 16 vCPUs (AMD EPYC, Intel Xeon)."]}